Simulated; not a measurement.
{"formula": "Rb2PrPmSe4", "space_group": "P2/m", "property": "relaxed structure and formation energy", "method": {"name": "r²SCAN+rVV10", "program": "our DFT code"}, "notes": ["A learned potential took the relaxation's first steps, and DFT finished it. No distortion of lower symmetry was looked for, except any that an order of spins or orbitals brings, so the crystal may be unstable against one.", "The hull is built from a list of measured and predicted phases of these elements, in the same method. Most of those were relaxed by a learned potential and then loosely by DFT, which in a few left the potential's cell as it was.", "The density takes Pm's mass number as 145.", "A label such as Rb1 counts that element's sites, in the structure's order.", "The formation energy is relative to bcc Rb, double hcp Pr, double hcp Pm and trigonal Se.", "Our list of phases has no other structure of this formula, so none was compared.", "Pr and Pm are calculated as trivalent, with their 4f electrons held in the core, so those moments and levels are left out. Their PAW files are pslibrary's, regenerated with an added f projector that was set by agreement with VASP.", "Holding 4f in the core leaves false steps in formation energy from one lanthanide to the next. The energy above the hull mostly cancels these steps. A frozen 4f shell overstates the lanthanides' contraction. In our r²SCAN tests against measured cells, insulators' volumes were typically 2% too large with Pr or Nd and 1 to 2% too small with Dy to Tm, against 0.5% too large with Y, La or Lu.", "Promethium has no stable isotope, so this crystal is radioactive.", "The gap in r²SCAN+rVV10 is usually too narrow, but the 4f levels that are left out, above all Pr's and Tb's, can really lie inside a wide gap, and make the real one narrower still."], "values": {"formation_energy_eV_per_atom": -2.022, "energy_above_hull_meV_per_atom": 1, "band_gap_eV": 2.16, "gap_is_direct": true, "least_direct_gap_eV": 2.16, "density_g_per_cm3": 4.97, "volume_Å3_per_atom": 32.24, "magnetic_order_without_4f_moments": "none", "dimensions_of_bonding": 3, "is_polar": false, "nearest_neighbours_Å": {"Pm–Se": 2.96, "Pr–Se": 2.99, "Rb–Se": 3.42}, "neighbours": {"Rb1": "6 Se at 3.44 Å [RbSe₆ octahedron, angles 78 to 102°]", "Rb2": "6 Se at 3.42 Å [RbSe₆ octahedron, angles 78 to 102°]", "Pr": "6 Se (4 at 2.99 and 2 at 3.00 Å) [PrSe₆ octahedron, angles 86 to 94°]", "Pm": "6 Se (2 at 2.96 and 4 at 2.97 Å) [PmSe₆ octahedron, angles 86 to 94°]", "Se1": "1 Pm at 2.96 Å, 2 Pr at 2.99 Å and 3 Rb (2 at 3.42 and 1 at 3.44 Å)", "Se2": "2 Pm at 2.97 Å, 1 Pr at 3.00 Å and 3 Rb (1 at 3.42 and 2 at 3.44 Å)"}, "lowest_mixture_of_other_formulas": [{"formula": "RbPmSe2", "space_group": "R-3m", "share_of_atoms": 0.5, "formation_energy_eV_per_atom": -2.03, "structure_is_by_analogy": true}, {"formula": "RbPrSe2", "space_group": "R-3m", "share_of_atoms": 0.5, "formation_energy_eV_per_atom": -2.016, "structure_is_from": "the Materials Project"}], "energy_above_that_mixture_meV_per_atom": 1}, "structure": {"cell": {"a": 7.513, "b": 4.337, "c": 8.301, "beta": 107.55}, "sites": [["Rb", "1a", 0, 0, 0], ["Rb", "1e", 0.5, 0.5, 0], ["Pr", "1f", 0, 0.5, 0.5], ["Pm", "1g", 0.5, 0, 0.5], ["Se", "2m", 0.2382, 0, 0.7046], ["Se", "2n", 0.2689, 0.5, 0.297]], "relaxed_in": "r²SCAN+rVV10", "before_relaxation": {"source": "a calculated one from the Alexandria database", "space_group": "P2/m", "cell": {"a": 7.585, "b": 4.379, "c": 8.414, "beta": 107.48}, "sites": [["Rb", "1a", 0, 0, 0], ["Rb", "1e", 0.5, 0.5, 0], ["Pr", "1f", 0, 0.5, 0.5], ["Pm", "1g", 0.5, 0, 0.5], ["Se", "2m", 0.2369, 0, 0.7017], ["Se", "2n", 0.2697, 0.5, 0.2996]]}}, "notes_on_the_results": {"notes": ["Through its 6 Se, Pr shares edges with 2 Pr and 4 Pm. Through its 6 Se, Pm shares edges with 4 Pr and 2 Pm. That count leaves out Rb.", "No moments survive from a start with parallel spins.", "The band gap is direct, at Γ. The conduction bands are as low at the zone-boundary point k = (0.5, 0.5, −0.5), to within 0.01 eV. Here k is in the reciprocal axes of the conventional cell."], "on_the_method": {"known_error": "On compounds with a large volume per atom in our tests, it missed measured formation enthalpies by 0.06 eV per atom and volumes by 1.7% on average. Its competing phases and elements may have used any of our builds. Put on one zero, their energies agreed within 0.13 meV per atom in nine of ten, but about one magnetic run in fifty ended in another state."}}, "run_times": {"relaxation_and_ground_state": ["The learned potential PET-OMat, first guess at the structure, which DFT may not use (8 atoms): 16 s on 4 vCPUs (AMD EPYC).", "Our DFT code, r²SCAN+rVV10 single point, 2 runs (8 atoms): 16 s (36 k-points, spin-polarised) and 24 s (144 k-points) on 4 vCPUs (Intel Xeon).", "Our DFT code, r²SCAN+rVV10 relaxation (8 atoms, 36 k-points, 5 steps): 22 s on 4 vCPUs (Intel Xeon).", "Our DFT code, r²SCAN+rVV10 single point with band energies (8 atoms, 36 k-points, bands at 100 k-points): 4 s on 16 vCPUs (AMD EPYC).", "Our DFT code, r²SCAN+rVV10 single point with band energies (8 atoms, 36 k-points, bands at 20 k-points): 14 s on 4 vCPUs (Intel Xeon).", "Together these used 7.2 vCPU-minutes."]}}